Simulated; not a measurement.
{"fragment": "Ti(NH)Br4", "formula": "TiHNBr4", "face": "TiN(100)", "about": "Part of a network of reactions for the thermal atomic layer deposition of TiN on itself. The slab was cut from the crystal at rev-vdW-DF2's lattice (a = 4.230 Å), and is 6.4 Å thick, with its lowest 50% of atoms held and N and Ti outermost. In rev-vdW-DF2 it had the lowest surface energy of 6 endings with the film's own formula, of 6 low-index faces that aren't polar, each in its smallest cell. In rev-vdW-DF2's tests of this slab with Cl, CO and an adatom, a finer k-mesh than the energies' moved an energy of adsorption by up to 0.03 eV (1.4%), a wider cell (where the site was the same) by 0.010 eV (0.5%), and more held layers by 0.12 eV (6.2%), where the percentages are of those energies' mean size. Its low work function can bring the program's warning of density in the vacuum, but 7.5 Å more vacuum moved the energies of NH₃, NH₂ and Br by under 0.001 eV (0.1% of their binding). Vibrations are taken on a rigid slab, so by the reduced mass the stretch of a bond to one of its N, other than H's, can be a quarter or more too low.", "method": "Plane-wave PAW DFT. rev-vdW-DF2 made the structures and vibrations, from starts that learned potentials proposed, and r²SCAN+rVV10, optB88-vdW and RPBE are single points on those structures. optB88-vdW is close kin to rev-vdW-DF2, so their agreement shows little, and RPBE has no dispersion, so it binds large fragments too weakly. A star marks what is adsorbed. Each fragment is alone in its cell on a clean face, where a film that grows is crowded and rough. Energies are electronic, with no zero-point energy unless they say so. The slab is Ti48N48, with its lowest 48 atoms held, in a cell of 1.07 nm² by 25 Å, with a dipole correction. Its k-mesh is 2×2 shifted for structures and 3×3 for energies, which are extrapolated from a Gaussian smearing of 0.2 eV. Each energy had a search for lower electronic states. rev-vdW-DF2's also tested for a magnet, and the other methods have spin only where it found one. Free molecules and solids were relaxed in rev-vdW-DF2 too, in cells and meshes of their own, and each method has one cutoff for them and the slab. Atoms count as bonded within 1.22 times the sum of their covalent radii plus 0.1 Å, and hollows of different stacking aren't told apart. Wavenumbers are with the slab held still, so by the reduced mass the stretch of a bond to one of its atoms is too low, by up to about half where that atom is much the lighter.", "search": "The learned potential PET-MAD relaxed 112 starts, which were made by docking it at random sites. It then tried 96 changes to the lowest. Another learned potential relaxed 144 more starts. DFT relaxed 2 of the proposed structures.", "known_errors": ["Against 9 binding energies of H, O and small molecules on Ru, Rh and Ir, derived from measurements, the mean absolute error was 0.33 eV (29% of the mean size) in rev-vdW-DF2, 0.49 (43%) in r²SCAN+rVV10, 0.33 (29%) in optB88-vdW and 0.29 (25%) in RPBE. In rev-vdW-DF2, all of them were too strong. RPBE's error is mostly that of NH₃ and two alkanes, which it binds too weakly or not at all. In rev-vdW-DF2, 7 differences between them of over 0.2 eV (0.61 on average) were 25% off, and 100% had the right sign. So rev-vdW-DF2 missed our pass mark (0.2 eV and 25%, with differences under 50% off and 85% right in sign). Trends between faces are barely tested. No measured case had a halogen, a precursor or a large ligand, or was on Mo or a compound.", "In all 26 whole reactions that were checked against tabulated enthalpies (of metal halides, carbonyls and RuO₄), all four methods put the way from the gaseous precursor to the film too far uphill, by a mean 1.6 to 1.9 eV a molecule (47% to 57% of the mean size). Their spread doesn't show this error, and how it's shared among the steps is unknown.", "A random 75 early fragments were searched again, about three times as hard and from another seed. In rev-vdW-DF2 that found a state over 0.1 eV lower (3% of a mean formation energy) in 6 of them, by at most 0.8 eV. The larger ones among them had had about 50 to 65 starts on PET-MAD, where later ones have 112."], "first_starts_that_became_something_else_on_PET-MAD": {"Ti(NH)Br3* + Br*": 37, "Ti(NH)Br2* + 2 Br*": 2}, "formation_energy_eV": {"reaction": "Ti(solid) + 4 HBr(g) + NH3(g) → Ti(NH)Br4* + 3 H2(g)", "rev-vdW-DF2": -8.38, "r²SCAN+rVV10": -9.34, "optB88-vdW": -8.95, "RPBE": -6.25, "range": "3.09 eV, 38% of their mean size (0.96 eV without RPBE)", "signs": "agree"}, "in_rev-vdW-DF2": {"bonded": "Ti to 1 N and 4 Ti; Br to 1 Ti (×3); N to 1 Ti", "bonds_to_the_slab_Å": {"Ti1–N(s)": [2.24], "Ti1–Ti(s)": [2.96, 3.26, 3.27, 3.41], "Br2–Ti(s)": [2.6], "Br3–Ti(s)": [2.59], "Br5–Ti(s)": [2.6], "N6–Ti(s)": [1.96]}, "own_bonds_Å": {"Ti1–Br2": 2.6, "Ti1–Br3": 2.79, "Ti1–Br4": 2.44, "Ti1–Br5": 2.6, "Ti1–N6": 1.85, "N6–H7": 1.02}, "bader_charge_e": -1.32, "bader_charges_e": {"Ti1": 1.81, "Br2": -0.57, "Br3": -0.62, "Br4": -0.52, "Br5": -0.57, "N6": -1.23, "H7": 0.38}, "work_function_eV": {"clean": 3.17, "with_it": 5.33}, "d_band_centre_of_the_bonded_atoms_when_clean_eV": 0.79, "largest_move_of_a_slab_atom_Å": 0.27, "wavenumbers_cm-1": "47 48 53 62 82 101 101 109 137 148 150 157 190 205 240 275 482 496 648 654 3418", "poses_and_their_eV_above_it_on_the_structures_mesh": [["Ti to 1 N and 4 Ti; Br to 1 Ti (×3); N to 1 Ti", 0.0], ["Br to 1 Ti (×4)", 0.45]], "structure_Å": "Ti1 0.00 0.00 2.41; Br2 2.48 0.75 2.55; Br3 -0.55 2.73 2.59; Br4 0.04 -0.21 4.84; Br5 -2.58 -0.27 2.55; N6 0.36 -1.78 2.07; H7 0.51 -2.52 2.77; Ti(s) -0.48 2.39 0.02; Ti(s) 2.07 0.70 -0.02; Ti(s) -2.18 -0.15 -0.02; Ti(s) 0.37 -1.84 0.12; N(s) -0.05 0.26 0.19"}, "run_times": ["a search for a fragment's poses with the learned potential PET-MAD (103 atoms): 538 s on 16 vCPUs (AMD EPYC).", "relaxations with a learned potential, and not DFT (103 atoms): 22 s on one shared H100.", "rev-vdW-DF2 relaxation of a slab, 3 runs (96 to 103 atoms): 72 to 134 s each on 16 vCPUs (AMD EPYC, Intel Xeon).", "rev-vdW-DF2 single point on a slab, with a search for lower electronic states, 3 runs (96 to 103 atoms): 53 to 339 s each on 16 vCPUs (AMD EPYC, Intel Xeon).", "r²SCAN+rVV10 single point on a slab, with a search for lower electronic states, 2 runs (96 to 103 atoms): 141 to 157 s each on 16 vCPUs (AMD EPYC).", "optB88-vdW single point on a slab, with a search for lower electronic states, 2 runs (96 to 103 atoms): 53 to 56 s each on 16 vCPUs (AMD EPYC, Intel Xeon).", "RPBE single point on a slab, with a search for lower electronic states, 2 runs (96 to 103 atoms): 86 to 125 s each on 16 vCPUs (Intel Xeon).", "rev-vdW-DF2 force constants of an adsorbate by finite differences in the DFT code, 2 runs (103 atoms): 298 to 894 s each on 16 vCPUs (AMD EPYC, Intel Xeon)."]}